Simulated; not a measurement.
{"formula": "Mn5Fe2", "space_group": "C2/c", "property": "magnetic moments under pressure", "method": {"name": "r²SCAN, from cells of slightly less and more volume with the shape and atoms relaxed, at 0 K", "program": "dft", "known_error": "In our tests of r²SCAN on three strongly magnetic metals, the net moment's fall with pressure was within 12% of the measured one in two of them, but three times too small in YFe₂, and in 29 crystals whose d ln m/d ln V was 1 or more, another meta-GGA found no magnetic order in half, and typically differed by a factor of two in the rest."}, "notes": ["r²SCAN can give V, Cr or Mn moments that are too large, or that the real metal lacks, and may then make it far too soft. In one test, on ten metals in which a third or more of the atoms were of those elements and had at least 1 μB, three bulk moduli were 24 to 43% below the measured ones, and the rest within 18%.", "The remaining notes are on the crystal's structure and ground state.", "r²SCAN puts the magnetic metals Cr, Fe and Co too low in energy beside many of their compounds, so one that has been made can seem unstable, most of all where that element is among its competing phases.", "r²SCAN can give a metal moments that are too large, or that the real one lacks, and can choose the wrong order.", "r²SCAN's large moments on Mn made several metals' volumes over 5% too large in our tests."], "values": {"log_moment_slope_with_log_volume": 0.79, "hydrostatic_bulk_modulus_GPa": 90.8}, "structure": {"cell": {"a": 11.567, "b": 4.813, "c": 6.697, "beta": 90.88}, "sites": [["Mn", "4e", 0, 0.1538, 0.25], ["Mn", "8f", 0.1365, 0.1423, 0.9617], ["Mn", "8f", 0.2176, 0.3596, 0.3258], ["Fe", "8f", 0.0666, 0.3702, 0.6091]], "relaxed_in": "r²SCAN", "starting_structure": "a calculated one from the Alexandria database"}, "ground_state": {"method": "r²SCAN", "program": "dft", "energy_above_hull_meV_per_atom": 81, "magnetic_order": "antiferromagnetic"}, "notes_on_the_results": {"notes": ["With 2% less and more volume (steps of 0.02 in ln V), and the shape and atoms relaxed, in the same magnetic order, the pressure changes by +1.89 and −1.74 GPa, which is a bulk modulus of 90.8 GPa. Each 1% of volume changes a by 0.25%, b by 0.33% and c by 0.42%, and the angles too.", "The integral of the spin density's size, which is 3.42 μB per atom, changes by −1.61% when squeezed and by +1.55% when stretched, so d ln m/d ln V is 0.79."]}, "run_times": {"this_property": ["r²SCAN relaxation in a fixed cell, 7 runs (28 atoms, 252 k-points, spin-polarised): from 61 s (3 steps) to 2.3 min (4 steps) on 16 vCPUs (AMD EPYC), summing to 11 min."]}}